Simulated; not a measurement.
{"formula": "Ca4ZnO5", "space_group": "I4", "property": "quasiparticle band gap", "method": {"name": "G₀W₀ from r²SCAN with the DFT code's correction for the incomplete basis and the self-energy's off-diagonal terms, without phonons or spin–orbit coupling, but for the values that name the coupling", "program": "The DFT code, with the basis correction and the off-diagonal terms from", "known_error": "In our tests on 8 compounds of Zn, G₀W₀ from r²SCAN with the basis correction and the self-energy's diagonal alone missed 4 measured band gaps by 0.3 eV on average (by 11% in the median) and by 0.6 at worst, and was too wide in 3 and too narrow in 1. It lay from 0.13 eV below to 1.20 eV above the 4 measured optical gaps, which excitons can lower, and differed from them by 18% in the median. Spin–orbit coupling was included in those tests. This record also has the off-diagonal terms, which usually narrow the gaps of Zn's oxides. With them and with spin–orbit coupling, in 3 compounds of Zn, G₀W₀ from r²SCAN missed 3 measured band gaps by 0.2 eV on average (by 9% in the median) and by 0.3 at worst, and was too wide in 2 and too narrow in 1."}, "notes": ["For the gap with spin–orbit coupling, each band edge is moved as the coupling moves it in r²SCAN.", "Excitons absorb light below this gap: by some tens of meV in a covalent semiconductor, by up to several tenths of an eV in an oxide, and by 1 to 4 eV where molecular ions or separate groups, such as NO₂⁻ or VO₄³⁻, hold them.", "Coordinates of k are in the reciprocal axes of the conventional cell."], "values": {"band_gap_eV": 5.57, "gap_type": "indirect, but nearly direct", "valence_top_at": "near k = (0.22, 0.12, 0.03)", "conduction_bottom_at": "Γ", "least_direct_gap_eV": 5.59, "least_direct_gap_at": "Γ", "numerical_error_eV": 0.26, "quasiparticle_weight_at_valence_top": 0.77, "quasiparticle_weight_at_conduction_bottom": 0.83, "gap_between_the_same_states_in_r²SCAN_eV": 3.9, "gap_between_the_same_states_with_bare_exchange_eV": 13.2, "band_gap_with_spin_orbit_eV": 5.58, "gap_type_with_spin_orbit": "direct, or nearly so", "valence_top_with_spin_orbit_at": "Γ", "least_direct_gap_with_spin_orbit_eV": 5.58}, "structure": {"cell": {"a": 7.385, "c": 4.776}, "sites": [["Ca", "8c", 0.1011, 0.2965, 0], ["Zn", "2a", 0, 0, 0.4659], ["O", "2a", 0, 0, 0.0358], ["O", "8c", 0.0942, 0.2891, 0.5036]], "relaxed_in": "r²SCAN", "starting_structure": "a calculated one from the Alexandria database"}, "ground_state": {"method": "r²SCAN", "program": "dft", "energy_above_hull_meV_per_atom": 61, "band_gap_eV": 3.88, "magnetic_order": "none"}, "notes_on_the_results": {"notes": ["At their nearest, the two edges' k-points lie 0.22 Å⁻¹ apart.", "In r²SCAN the valence-band top lies elsewhere, at the zone-boundary point k = (0.5, 0, 0.5). G₀W₀ puts the band there 0.05 eV below its own top.", "On 45 k-points, with the screening and the empty bands cut off at 100 eV, G₀W₀'s gap is an unconverged 5.14 eV between the two states that form the edges with the basis correction, but before the bands mix. Extrapolating the mesh, from 24 and 45 points, changes that by −0.01 eV. The DFT code's own correction for the incomplete basis, taken from two further runs on that finer mesh, one without it and one with it and with the program's own choice of bands and screening cutoff, changes it by +0.47 eV. The self-energy's off-diagonal terms, which let the bands mix, are from one more run on that mesh, and change the gap by −0.02 eV. An edge lies between the mesh's points, where the correction is interpolated. The numerical error is about ±0.26 eV, mostly from the basis. The basis's share of that error isn't measured for this crystal, but is taken as 40% of the correction, and at least 0.25 eV. That of the mixing isn't estimated, and is left out.", "Where r²SCAN mixes Zn's filled 3d levels into the valence top, the off-diagonal terms can undo part of that and raise the top, though no second code has checked by how much.", "The weights Z, the gaps between the same states and any remark on the bands' order are for the states before they mix.", "The compact d levels of Zn converge very slowly with the basis in GW, so where they form a band edge, the gap rests on the DFT code's correction for that basis, and may be off by a few tenths of an eV. Its accuracy isn't established for Zn, where the error may be larger.", "Spin–orbit coupling changes r²SCAN's gap by under 0.02 eV.", "The quasiparticle equation is linearised, but for the off-diagonal terms' effect, which is the difference between its roots with and without them. The weights Z are from the runs without the basis correction.", "The DFT code gives the quasiparticle levels and their correction for the basis, and our own scripts extrapolate them in k-points and interpolate them onto a denser mesh of k-points."]}, "run_times": {"this_property": ["G₀W₀@r²SCAN quasiparticle energies with their ground state, 2 runs (10 atoms, 337 bands, 100 eV screening cutoff): 19 s (24 k-points) and 25 s (45 k-points) on 4 vCPUs (AMD EPYC).", "r²SCAN single point with band energies (10 atoms, 81 k-points, bands at 12 k-points): 5 s on 4 vCPUs (Intel Xeon 6975P-C).", "G₀W₀@r²SCAN quasiparticle energies without the basis correction, with their ground state (10 atoms, 45 k-points, 337 bands, 100 eV screening cutoff): 1.8 min on 4 vCPUs (Intel Xeon).", "G₀W₀@r²SCAN quasiparticle energies with the basis correction, with their ground state (10 atoms, 45 k-points, 228 bands, 101 eV screening cutoff): 96 s on 4 vCPUs (Intel Xeon).", "G₀W₀@r²SCAN quasiparticle energies with the basis correction and off-diagonal terms, with their ground state (10 atoms, 45 k-points, 228 bands, 101 eV screening cutoff): 1.7 min on 4 vCPUs (Intel Xeon).", "r²SCAN+SOC single point with band energies (10 atoms, 81 k-points, with a search for the band edges over many further k-points): 55 s on 4 vCPUs (Intel Xeon Platinum 8259CL).", "Together these used 27 vCPU-minutes."]}}